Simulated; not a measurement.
{"formula": "Mn2TiV3(PO4)6", "space_group": "P1", "property": "effective masses", "method": {"name": "r²SCAN+U without spin–orbit coupling or phonons, as the bare bands' conductivity masses, averaged over each edge's carriers at 300 K", "program": "The DFT code and BoltzTraP2 26.3.1"}, "notes": ["A carrier's mass is the harmonic mean over directions.", "The distance to the next band is the least at one k-point, among the states within 0.1 eV of the edge.", "The moments are held in their order, which a real crystal may have lost at 300 K. Another order, even of nearly the same energy, can halve or double a heavy mass.", "Values are capped at 50 mₑ. A heavier mass is only rough, and the interpolation's noise can make it far too light.", "These masses can depend strongly on the U, and with the same U two codes differed by a quarter in one of our tests. Real carriers in such a crystal may hop as small polarons, which are left out.", "The remaining notes are on the crystal's structure and ground state.", "In our tests on oxides, the gap in r²SCAN with a U missed measured ones by 0.5 eV on average, and was about as often too wide as too narrow.", "r²SCAN+U can choose the wrong magnetic order, or give one to a crystal that really has none.", "With a U, an order of the d orbitals can distort a crystal far more than it really does."], "caution": "Some of these results are doubtful; see the notes after them.", "values": {"electron_mass_mₑ": "over 50", "electron_masses_by_direction_mₑ": {"at 4° from b": "over 50", "at 21° from the normal to the bc plane": "over 50", "at 16° from [10−1]": "over 50"}, "electron_density_of_states_mass_mₑ": 22, "effective_density_of_conduction_states_at_300_K_per_cm3": 2.6e+21, "distance_to_the_next_conduction_band_of_its_spin_eV": 0.01, "hole_mass_mₑ": "over 50", "hole_masses_by_direction_mₑ": {"at 11° from [1−11]": 25, "at 11° from [111]": "over 50", "at 19° from [10−1]": "over 50"}, "hole_density_of_states_mass_mₑ": 11, "effective_density_of_valence_states_at_300_K_per_cm3": 9.1e+20, "distance_to_the_next_valence_band_of_its_spin_eV": 0.11}, "structure": {"cell": {"a": 8.528, "b": 8.539, "c": 8.549, "alpha": 90.21, "beta": 119.85, "gamma": 119.78}, "sites": [["Mn", "1a", 0, 0, 0], ["Mn", "1a", 0.0016, 0.4973, 0.4994], ["Ti", "1a", 0.7079, 0.6437, 0.3533], ["V", "1a", 0.2806, 0.8566, 0.1385], ["V", "1a", 0.2888, 0.3513, 0.6439], ["V", "1a", 0.7183, 0.1416, 0.8586], ["P", "1a", 0.2072, 0.457, 0.2518], ["P", "1a", 0.2088, 0.9561, 0.4589], ["P", "1a", 0.4956, 0.7473, 0.9546], ["P", "1a", 0.5, 0.249, 0.0397], ["P", "1a", 0.7892, 0.0424, 0.5388], ["P", "1a", 0.7901, 0.5375, 0.7484], ["O", "1a", 0.0203, 0.7607, 0.4346], ["O", "1a", 0.0377, 0.2635, 0.0903], ["O", "1a", 0.1778, 0.4317, 0.4175], ["O", "1a", 0.1778, 0.9475, 0.2649], ["O", "1a", 0.1851, 0.1163, 0.503], ["O", "1a", 0.1859, 0.6162, 0.1993], ["O", "1a", 0.3142, 0.0879, 0.0475], ["O", "1a", 0.325, 0.5815, 0.7611], ["O", "1a", 0.3695, 0.8039, 0.9874], ["O", "1a", 0.3867, 0.3174, 0.8799], ["O", "1a", 0.4219, 0.9902, 0.6167], ["O", "1a", 0.4348, 0.5046, 0.3175], ["O", "1a", 0.5633, 0.4928, 0.6814], ["O", "1a", 0.577, 0.0112, 0.379], ["O", "1a", 0.6089, 0.6821, 0.1168], ["O", "1a", 0.6247, 0.1915, 0.0066], ["O", "1a", 0.6736, 0.4136, 0.2347], ["O", "1a", 0.6803, 0.91, 0.9466], ["O", "1a", 0.8077, 0.8804, 0.4925], ["O", "1a", 0.8163, 0.3817, 0.8085], ["O", "1a", 0.8196, 0.0517, 0.7323], ["O", "1a", 0.822, 0.5594, 0.5843], ["O", "1a", 0.9619, 0.7318, 0.9108], ["O", "1a", 0.9801, 0.2366, 0.5646]], "relaxed_in": "r²SCAN+U (U = 1.7 eV on Mn, 1.4 eV on Ti and 1 eV on V)", "starting_structure": "a calculated one from the Materials Project"}, "ground_state": {"method": "r²SCAN+U", "program": "dft", "energy_above_hull_meV_per_atom": 5, "magnetic_order": "antiferromagnetic", "kind_of_order_is_decided_in_this_method": false}, "notes_on_the_results": {"notes": ["Electrons: 470 mₑ at 4° from b, 1300 at 21° from the normal to the bc plane and 2100 at 16° from [10−1], with a harmonic mean of 880. Their density-of-states mass, with all bands and valleys, is 22.0 mₑ. At the edge's own wavevector, the next band of its spin lies 0.02 eV higher. Among the states within 0.1 eV of the edge, that vertical distance falls to about 0.01 eV.", "Holes: 25.4 mₑ at 11° from [1−11], 50 at 11° from [111] and 6100 at 19° from [10−1], with a harmonic mean of 51. Their density-of-states mass, with all bands and valleys, is 11.0 mₑ. At the edge's own wavevector, the next band of its spin lies 0.18 eV lower. Among the states within 0.1 eV of the edge, that vertical distance falls to about 0.11 eV.", "The gap of these bands, 0.46 eV, is well under HSE06's, 1.79, but HSE06 can overstate the gaps of such compounds, so either may be the nearer.", "The real crystal may be a metal, without these band edges.", "The magnetic cell is twice as large as the crystal's primitive cell. That folds the bands, so the next band can be the same one, brought from another wavevector.", "The remaining notes are on the crystal's structure and ground state.", "The crystal's structure is within 0.1 Å of space group R3.", "The crystal's relaxation began in space group R3 with 36 atoms in the primitive cell, and didn't keep that symmetry.", "The magnetic order is undecided, since the lowest states are too close to rank with confidence."], "on_the_method": {"known_error": "We have no test on magnets or on bands as narrow as its electrons' and holes', whose masses depend strongly on the functional and the U, and whose real carriers often hop as small polarons."}}, "run_times": {"this_property": ["r²SCAN+U single point with band energies, 7 runs (72 atoms, 72 k-points, spin-polarised): from 4.3 min (bands at 1 k-point) to 13 min (bands at 160 k-points) on 16 vCPUs (AMD EPYC), summing to 65 min.", "BoltzTraP2, band interpolation and Boltzmann transport (72 atoms, 12 bands, 38 irreducible k-points): 3 s on 4 vCPUs (Intel Xeon).", "Together these used 17 vCPU-hours."]}}